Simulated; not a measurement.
{"formula": "La2Mg4PtAu", "space_group": "Amm2", "property": "Bader charges", "method": {"name": "r²SCAN, with Bader's analysis of the density", "program": "our DFT code", "known_error": "In our tests on over 100 crystals, our DFT code's and VASP's mean charges of an element differed by 0.01 e in the median, and by about 0.3 e at most, in perchlorates, where our DFT code's match a calculation with all the electrons."}, "notes": ["Sites are numbered by element in the order of the structure's list, and are given only where an element's atoms differ by 0.05 e or more.", "A Bader charge is not an oxidation state: in a salt it's usually smaller, and in an alloy it also counts how the atoms share the space.", "Our own script averages the atoms' charges, and gives any maximum of the density on a bond between two like atoms of a non-metal or metalloid to those atoms.", "Electrons between the atoms, as in an electride, count as an atom's unless the density has a maximum there.", "The values leave out spin–orbit coupling."], "values": {"mean_charges_e": {"La": 1.22, "Mg": 0.99, "Pt": -3.39, "Au": -3.0}, "charges_of_unlike_sites_e": {"Mg1": 1.07, "Mg2": 0.9}, "mean_basin_volumes_Å3": {"La": 26.6, "Mg": 12.8, "Pt": 44.8, "Au": 43.5}}, "structure": {"cell": {"a": 8.284, "b": 4.43, "c": 10.503}, "sites": [["La", "2a", 0, 0, 0], ["La", "2b", 0.5, 0, 0.1166], ["Mg", "4c", 0.19, 0, 0.7135], ["Mg", "4c", 0.2997, 0, 0.404], ["Pt", "2a", 0, 0, 0.2834], ["Au", "2b", 0.5, 0, 0.8284]], "relaxed_in": "r²SCAN", "starting_structure": "a calculated one from the Open Quantum Materials Database"}, "ground_state": {"method": "r²SCAN", "program": "our DFT code", "energy_above_hull_meV_per_atom": 1, "magnetic_order": "none"}, "run_times": {"this_property": ["Our DFT code, r²SCAN single point with Bader charges (8 atoms, 480 k-points): 43 s on 4 vCPUs (AMD EPYC)."]}}